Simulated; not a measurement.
{"formula": "C17H16O5", "space_group": "P-1", "property": "electric field gradients and quadrupole couplings", "method": {"name": "r²SCAN+rVV10", "program": "dft", "known_error": "In our tests on 74 crystals, 83 quadrupole couplings of various elements lay typically 10% from the measured ones, and within 25% four times in five, though small ones can be far off."}, "notes": ["The gradients are for atoms at rest. Vzz is the tensor's principal value of largest size. A coupling is the size of eQVzz/h, for the isotope's tabulated quadrupole moment Q (Stone, IAEA, INDC(NDS)-0833, 2021). A site's number counts its element's sites in the structure's order.", "Our tests had no ²H. Where water or a CH₃, NH₃ or NH₄ group turns, a measured coupling is an average, and can be far smaller."], "caution": "Some of these results are doubtful; see the notes after them.", "structure": {"cell": {"a": 7.408, "b": 7.778, "c": 13.381, "alpha": 81.07, "beta": 88.71, "gamma": 63.7}, "sites": [["C", "2i", 0.1732, 0.2325, 0.4953], ["C", "2i", 0.1654, 0.3113, 0.7635], ["C", "2i", 0.2199, 0.1807, 0.9543], ["C", "2i", 0.244, 0.0394, 0.1322], ["C", "2i", 0.206, 0.2112, 0.6728], ["C", "2i", 0.2337, 0.0255, 0.0333], ["C", "2i", 0.2306, 0.1606, 0.8531], ["C", "2i", 0.2652, 0.8924, 0.218], ["C", "2i", 0.2648, 0.7147, 0.2099], ["C", "2i", 0.2927, 0.9279, 0.3149], ["C", "2i", 0.2434, 0.7422, 0.6727], ["C", "2i", 0.2696, 0.4707, 0.9408], ["C", "2i", 0.2747, 0.0167, 0.7033], ["C", "2i", 0.2907, 0.5789, 0.2954], ["C", "2i", 0.318, 0.7921, 0.4006], ["C", "2i", 0.3015, -0.0261, 0.8158], ["C", "2i", 0.3161, 0.6173, 0.391], ["H", "2i", 0.0854, 0.1502, 0.5059], ["H", "2i", 0.0806, 0.8232, 0.6762], ["H", "2i", 0.1077, 0.3507, 0.4319], ["H", "2i", 0.2418, 0.1716, 0.1504], ["H", "2i", 0.1469, 0.6018, 0.9013], ["H", "2i", 0.2425, 0.6832, 0.1363], ["H", "2i", 0.2944, 0.0647, 0.3213], ["H", "2i", 0.2404, 0.897, 0.0085], ["H", "2i", 0.2908, 0.4425, 0.2873], ["H", "2i", 0.3826, 0.4009, 0.8878], ["H", "2i", 0.3394, 0.8225, 0.4747], ["H", "2i", 0.33, 0.1365, 0.4834], ["H", "2i", 0.3093, 0.6523, 0.7451], ["H", "2i", 0.2787, 0.6526, 0.6135], ["H", "2i", 0.3348, 0.5108, 0.4578], ["H", "2i", 0.3392, 0.5025, 1.0016], ["O", "2i", 0.0768, 0.4883, 0.7567], ["O", "2i", 0.1928, 0.3408, 0.9894], ["O", "2i", 0.1639, 0.3227, 0.5827], ["O", "2i", 0.3288, 0.8776, 0.6447], ["O", "2i", 0.3793, 0.8085, 0.864]], "relaxed_in": "r²SCAN+rVV10", "starting_structure": "a measured one from the Crystallography Open Database"}, "values": {"sites": {"C1": {"Vzz_1e21_V_per_m2": 5.05, "asymmetry": 0.17}, "C2": {"Vzz_1e21_V_per_m2": 3.95, "asymmetry": 0.17}, "C3": {"Vzz_1e21_V_per_m2": -3.72, "asymmetry": 0.45}, "C4": {"Vzz_1e21_V_per_m2": 3.75, "asymmetry": 0.31}, "C5": {"Vzz_1e21_V_per_m2": -3.21, "asymmetry": 0.06}, "C6": {"Vzz_1e21_V_per_m2": 2.45, "asymmetry": 0.61}, "C7": {"Vzz_1e21_V_per_m2": 0.34, "asymmetry": 0.42}, "C8": {"Vzz_1e21_V_per_m2": 2.81, "asymmetry": 0.22}, "C9": {"Vzz_1e21_V_per_m2": 2.92, "asymmetry": 0.16}, "C10": {"Vzz_1e21_V_per_m2": 2.92, "asymmetry": 0.26}, "C11": {"Vzz_1e21_V_per_m2": 5.27, "asymmetry": 0.09}, "C12": {"Vzz_1e21_V_per_m2": 5.24, "asymmetry": 0.07}, "C13": {"Vzz_1e21_V_per_m2": -2.52, "asymmetry": 0.67}, "C14": {"Vzz_1e21_V_per_m2": 3.19, "asymmetry": 0.03}, "C15": {"Vzz_1e21_V_per_m2": 3.0, "asymmetry": 0.09}, "C16": {"Vzz_1e21_V_per_m2": 4.08, "asymmetry": 0.12}, "C17": {"Vzz_1e21_V_per_m2": 3.06, "asymmetry": 0.14}, "H1": {"Vzz_1e21_V_per_m2": 2.73, "asymmetry": 0.1, "isotope": "2H", "quadrupole_coupling_size_MHz": 0.189, "highest_NQR_line_MHz": 0.146}, "H2": {"Vzz_1e21_V_per_m2": 2.74, "asymmetry": 0.08, "isotope": "2H", "quadrupole_coupling_size_MHz": 0.189, "highest_NQR_line_MHz": 0.146}, "H3": {"Vzz_1e21_V_per_m2": 2.67, "asymmetry": 0.09, "isotope": "2H", "quadrupole_coupling_size_MHz": 0.184, "highest_NQR_line_MHz": 0.143}, "H4": {"Vzz_1e21_V_per_m2": 2.76, "asymmetry": 0.06, "isotope": "2H", "quadrupole_coupling_size_MHz": 0.191, "highest_NQR_line_MHz": 0.146}, "H5": {"Vzz_1e21_V_per_m2": 2.79, "asymmetry": 0.09, "isotope": "2H", "quadrupole_coupling_size_MHz": 0.193, "highest_NQR_line_MHz": 0.149}, "H6": {"Vzz_1e21_V_per_m2": 2.89, "asymmetry": 0.06, "isotope": "2H", "quadrupole_coupling_size_MHz": 0.2, "highest_NQR_line_MHz": 0.153}, "H7": {"Vzz_1e21_V_per_m2": 2.85, "asymmetry": 0.07, "isotope": "2H", "quadrupole_coupling_size_MHz": 0.197, "highest_NQR_line_MHz": 0.151}, "H8": {"Vzz_1e21_V_per_m2": 2.85, "asymmetry": 0.09, "isotope": "2H", "quadrupole_coupling_size_MHz": 0.197, "highest_NQR_line_MHz": 0.152}, "H9": {"Vzz_1e21_V_per_m2": 2.89, "asymmetry": 0.06, "isotope": "2H", "quadrupole_coupling_size_MHz": 0.199, "highest_NQR_line_MHz": 0.153}, "H10": {"Vzz_1e21_V_per_m2": 2.73, "asymmetry": 0.09, "isotope": "2H", "quadrupole_coupling_size_MHz": 0.189, "highest_NQR_line_MHz": 0.146}, "H11": {"Vzz_1e21_V_per_m2": 2.82, "asymmetry": 0.07, "isotope": "2H", "quadrupole_coupling_size_MHz": 0.195, "highest_NQR_line_MHz": 0.149}, "H12": {"Vzz_1e21_V_per_m2": 2.73, "asymmetry": 0.1, "isotope": "2H", "quadrupole_coupling_size_MHz": 0.189, "highest_NQR_line_MHz": 0.146}, "H13": {"Vzz_1e21_V_per_m2": 2.79, "asymmetry": 0.07, "isotope": "2H", "quadrupole_coupling_size_MHz": 0.193, "highest_NQR_line_MHz": 0.148}, "H14": {"Vzz_1e21_V_per_m2": 2.82, "asymmetry": 0.09, "isotope": "2H", "quadrupole_coupling_size_MHz": 0.195, "highest_NQR_line_MHz": 0.151}, "H15": {"Vzz_1e21_V_per_m2": 2.85, "asymmetry": 0.06, "isotope": "2H", "quadrupole_coupling_size_MHz": 0.197, "highest_NQR_line_MHz": 0.151}, "H16": {"Vzz_1e21_V_per_m2": 2.79, "asymmetry": 0.09, "isotope": "2H", "quadrupole_coupling_size_MHz": 0.193, "highest_NQR_line_MHz": 0.149}, "O1": {"Vzz_1e21_V_per_m2": -17.1, "asymmetry": 0.14, "Vzz_axis": "at 89° to its shortest bond (to C)", "isotope": "17O", "quadrupole_coupling_size_MHz": 10.6, "highest_NQR_line_MHz": 3.17}, "O2": {"Vzz_1e21_V_per_m2": 17.4, "asymmetry": 0.52, "Vzz_axis": "at 29° to its shortest bond (to C)", "isotope": "17O", "quadrupole_coupling_size_MHz": 10.8, "highest_NQR_line_MHz": 3.08}, "O3": {"Vzz_1e21_V_per_m2": 16.7, "asymmetry": 0.57, "Vzz_axis": "at 31° to its shortest bond (to C)", "isotope": "17O", "quadrupole_coupling_size_MHz": 10.3, "highest_NQR_line_MHz": 2.93}, "O4": {"Vzz_1e21_V_per_m2": 17.5, "asymmetry": 0.99, "isotope": "17O", "quadrupole_coupling_size_MHz": 10.8, "highest_NQR_line_MHz": 2.87}, "O5": {"Vzz_1e21_V_per_m2": -17.2, "asymmetry": 0.12, "Vzz_axis": "at 89° to its shortest bond (to C)", "isotope": "17O", "quadrupole_coupling_size_MHz": 10.6, "highest_NQR_line_MHz": 3.18}}}, "ground_state": {"method": "r²SCAN+rVV10", "program": "dft", "energy_above_hull_meV_per_atom": 275, "magnetic_order": "none"}, "notes_on_the_results": {"notes": ["By Löwdin's projections, O2's p orbital along the axis of Vzz holds 1.25 electrons, and the two across it 1.72 each on average; O4's p orbital along the axis of Vzz holds 1.26 electrons, and the two across it 1.73 each on average; O5's p orbital along the axis of Vzz holds 1.84 electrons, and the two across it 1.45 each on average. These counts move charge from anions to cations, so they compare only between sites with like neighbours, and to about 0.03 electron. In our tests such counts followed large changes of a gradient, but not always those of about 10%.", "Where the asymmetry is near 1, Vzz's sign and axis say little.", "The remaining notes are on the crystal's structure and ground state.", "The crystal's relaxation moved far from the starting structure.", "Its volume ends 9% smaller than in the measured structure from which it began. The calculation leaves out thermal and zero-point expansion.", "In our tests on crystals of molecules, so narrow a gap in r²SCAN+rVV10 was typically 25 to 40% narrower than HSE06's, which may itself be too narrow."]}, "run_times": {"this_property": ["r²SCAN+rVV10 single point with electric field gradients (76 atoms, 75 k-points): 52 s on 16 vCPUs (Intel Xeon).", "r²SCAN+rVV10 single point (76 atoms, 75 k-points): 58 s on 16 vCPUs (Intel Xeon).", "Together these used 29 vCPU-minutes."]}}